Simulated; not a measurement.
{"formula": "Sr2Au6Si", "space_group": "Fm-3m", "property": "plasma frequency and Fermi velocity", "method": {"name": "r²SCAN", "program": "The DFT code and BoltzTraP2 26.3.1", "known_error": "In our tests on 28 metals, its plasma frequencies missed the measured ones by 13% in the median and were mostly too high, most of all in the magnets Fe and FeSn, at 1.7 and 2.6 times the measured."}, "notes": ["BoltzTraP2 interpolated the bands from 256 irreducible k-points. The sums over the Fermi surface are at 300 K, without spin–orbit coupling. The plasma frequency is Drude's, unscreened. All electrons are taken to have one mean free path λ, which isn't calculated. Correlations that make electrons heavier are left out."], "values": {"plasma_frequency_eV": 5.99, "rms_fermi_velocity_1e5_m_per_s": 9.79, "resistivity_times_mean_free_path_1e-16_ohm_m2": 14.2}, "structure": {"cell": {"a": 9.204}, "sites": [["Sr", "8c", 0.25, 0.25, 0.25], ["Au", "24e", 0.2725, 0, 0], ["Si", "4a", 0, 0, 0]], "relaxed_in": "r²SCAN", "starting_structure": "a calculated one from the Alexandria database"}, "ground_state": {"method": "r²SCAN", "program": "dft", "energy_above_hull_meV_per_atom": 67, "magnetic_order": "none"}, "notes_on_the_results": {"notes": ["On their own k-mesh, these sums have 0.31 states per eV and atom at the Fermi level."]}, "run_times": {"this_property": ["r²SCAN single point with band energies, 3 runs (9 atoms, 6×6×6 k-mesh): from 10 s (bands at 20 k-points) to 14 s (bands at 104 k-points) on 4 vCPUs (AMD EPYC), summing to 35 s.", "r²SCAN single point with band energies, 4 runs (9 atoms, 6×6×6 k-mesh): from 9 s (bands at 256 k-points) to 21 s (bands at 320 k-points) on 16 vCPUs (AMD EPYC), summing to 67 s.", "BoltzTraP2, band interpolation and Boltzmann transport, 4 runs (9 atoms, 8 bands): from 15 s (47 irreducible k-points) to 22 s (20 irreducible k-points) on 4 vCPUs (AMD EPYC), summing to 75 s.", "Together these used 25 vCPU-minutes."]}}